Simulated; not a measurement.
{"series": "Cl on the dangling bonds in a stack of Al₂O₃ on cation-terminated In₀.₅Ga₀.₅As(001)", "what_changes": "the site", "about": "These values are gathered from the members' own records, and the series may have further members that aren't given here. A pair of members is compared in the methods that have both. The methods disagree on it if two put it in opposite orders, each by more than any stated margin, and it's otherwise too close to tell if one is within that margin. Signs are counted likewise. A percentage is null where the mean size is within the margin. Agreement between methods doesn't show that they're right.", "quantities": [{"quantity": "the binding energy against the free atoms or radicals, in eV, with the Fermi level at mid-gap in In₀.₅Ga₀.₅As", "methods_and_checks": ["Plane-wave PAW DFT, with waves that fade out about a cutoff of 510 eV and end at 561, the one k-point (¼, ¼, ¼) and 0.01 eV of Gaussian smearing. The meta-GGA r²SCAN and the screened hybrid HSE06 each relaxed all the atoms, at a fixed lattice. The learned potential PET-MAD proposed the forms. Each defect is in its lowest held charge, and a group such as OH is whole unless a note says otherwise. A layer's band edges are calculated apart, in the same functional on a k-mesh, and lined up by the potential at its inner atoms. They are the bulk material's, and lack a thin layer's confinement, though a monolayer's are those of the lone sheet. A crystal's have r²SCAN's shift from spin–orbit coupling, which nothing else has, and a glass's lie in the tails of its bands. Against 10 measured activation energies of H₂'s reaction with dangling bonds and of the H's loss, with zero-point terms, HSE06 was 0.35 eV off on average (16% of their size). That missed our marks, but beat predicting no change between like cases. The others' mean misses were: HISS 0.36 eV (17%), r²SCAN 0.39 eV (18%). At the Si and Ge of a channel, its barriers counted from H₂ in the gas were on average 0.33 eV too low (21%), and its energies to free an H atom 0.48 eV too high (18%). Some of the measured barriers count from H₂ dissolved in the oxide, which could move that first error by 0.1 eV (6%) either way. Those are all in Si, SiGe, SiC or SiO₂, and no other material's, passivant's or step's energy was checked. r²SCAN's anharmonic X–H stretches were on average 2.6% from 12 measured ones, some of them on free surfaces. That failed our check, as it did no better between like cases than predicting no change. Against 10 measured levels of dangling bonds at Si and SiC under SiO₂, HSE06 was 0.58 eV off on average (28% of the gap). That failed our check, as it did no better between like cases than predicting no change. On Si its +1/0 levels were on average 0.31 eV too low (28%), and its 0/−1 levels 0.13 eV too high (12%). On SiC those of a C adatom over a second-layer C, which may not be the measured centre, were 2.01 eV too high (62%). Against 46 measured levels of main-group defects in bulk crystals, placed in the middle of such stacks' channels, HSE06 gave a value for 43, and was 0.13 eV off on average (7% of the gap). That missed our marks, but beat predicting no change between like cases. Against 24 measured levels of transition metals placed likewise, HSE06 was 0.18 eV off on average (13% of the gap). That passed our check. Against 9 measured levels in insulators, which are less surely assigned, HSE06 gave a value for 7, and was 0.54 eV off on average (8% of the insulator's calculated gap), mostly too low. That missed our marks, but beat predicting no change between like cases. Against 36 measured valence offsets at insulators, HSE06 was 0.73 eV off on average (36% of their size), mostly too low. That missed our marks, but beat predicting no change between like cases. HSE06's isotropic hyperfine couplings were a median of 22% from 9 measured ones. That missed our marks, but beat predicting no change between like cases. For Al₂O₃ on cation-terminated In₀.₅Ga₀.₅As(001), the HSE06 barrier for holes from In₀.₅Ga₀.₅As into amorphous Al₂O₃, as a mean over its interfaces, is 0.50 eV (19%) under one laboratory's measurement. For Al₂O₃ on cation-terminated In₀.₅Ga₀.₅As(001), the HSE06 barrier for electrons from the valence edge of In₀.₅Ga₀.₅As into amorphous Al₂O₃, as a mean over its interfaces, is 0.08 eV (2%) under the median of 2 laboratories' measurements. On Al₂O₃ on cation-terminated In₀.₅Ga₀.₅As(001): The disorder of so small a cell leaves a built-in field of about 0.5 V/nm in the film, in HSE06, which shifts its levels with depth."], "members": [{"member": "a dangling bond on Ga, backed by two As and one O, at H114, 0.4 Å into the In₀.₅Ga₀.₅As from interface 1, the upper cation-terminated (001) face of In₀.₅Ga₀.₅As under Al₂O₃", "note": "At mid-gap HSE06 has the charge +1 when bare, and 0 with the passivant. The stack was built round an H atom at this site, so a larger passivant may have less room than one that was there as the insulator grew.", "HSE06": 3.32, "HISS": 3.4, "r²SCAN": 3.63}, {"member": "a dangling bond on Ga, backed by two As and one O, at H122, 0.3 Å into the In₀.₅Ga₀.₅As from interface 2, the lower cation-terminated (001) face of In₀.₅Ga₀.₅As under Al₂O₃", "note": "At mid-gap HSE06 has the charge +1 when bare, and 0 with the passivant. The stack was built round an H atom at this site, so a larger passivant may have less room than one that was there as the insulator grew. In HSE06 the passivant isn't only a cap, as it also bonds to other atoms: in charge 0, In5. Such a charge's energies aren't those of one bond.", "HSE06": 2.94, "HISS": 3.03, "r²SCAN": 3.28}], "agreement": {"margin": 0.05, "all methods": {"on_each_member's_sign": {"agree": 2, "disagree": 0}, "on_each_pair's_order": {"agree": 1, "disagree": 0}}, "HISS against HSE06": {"on_each_member's_sign": {"agree": 2, "disagree": 0}, "on_each_pair's_order": {"agree": 1, "disagree": 0}, "mean_difference": 0.085, "mean_absolute_difference_as_percent_of_the_mean_size": 2.7, "mean_absolute_difference_in_changes_between_members_as_percent_of_their_mean_size": 2.6}, "r²SCAN against HSE06": {"on_each_member's_sign": {"agree": 2, "disagree": 0}, "on_each_pair's_order": {"agree": 1, "disagree": 0}, "mean_difference": 0.325, "mean_absolute_difference_as_percent_of_the_mean_size": 10.4, "mean_absolute_difference_in_changes_between_members_as_percent_of_their_mean_size": 7.9}}}, {"quantity": "the energy that passivation takes up, in eV, with atoms exchanged with their elements and the Fermi level at mid-gap in In₀.₅Ga₀.₅As", "methods_and_checks": ["Plane-wave PAW DFT, with waves that fade out about a cutoff of 510 eV and end at 561, the one k-point (¼, ¼, ¼) and 0.01 eV of Gaussian smearing. The meta-GGA r²SCAN and the screened hybrid HSE06 each relaxed all the atoms, at a fixed lattice. The learned potential PET-MAD proposed the forms. Each defect is in its lowest held charge, and a group such as OH is whole unless a note says otherwise. A layer's band edges are calculated apart, in the same functional on a k-mesh, and lined up by the potential at its inner atoms. They are the bulk material's, and lack a thin layer's confinement, though a monolayer's are those of the lone sheet. A crystal's have r²SCAN's shift from spin–orbit coupling, which nothing else has, and a glass's lie in the tails of its bands. Against 10 measured activation energies of H₂'s reaction with dangling bonds and of the H's loss, with zero-point terms, HSE06 was 0.35 eV off on average (16% of their size). That missed our marks, but beat predicting no change between like cases. The others' mean misses were: HISS 0.36 eV (17%), r²SCAN 0.39 eV (18%). At the Si and Ge of a channel, its barriers counted from H₂ in the gas were on average 0.33 eV too low (21%), and its energies to free an H atom 0.48 eV too high (18%). Some of the measured barriers count from H₂ dissolved in the oxide, which could move that first error by 0.1 eV (6%) either way. Those are all in Si, SiGe, SiC or SiO₂, and no other material's, passivant's or step's energy was checked. r²SCAN's anharmonic X–H stretches were on average 2.6% from 12 measured ones, some of them on free surfaces. That failed our check, as it did no better between like cases than predicting no change. Against 10 measured levels of dangling bonds at Si and SiC under SiO₂, HSE06 was 0.58 eV off on average (28% of the gap). That failed our check, as it did no better between like cases than predicting no change. On Si its +1/0 levels were on average 0.31 eV too low (28%), and its 0/−1 levels 0.13 eV too high (12%). On SiC those of a C adatom over a second-layer C, which may not be the measured centre, were 2.01 eV too high (62%). Against 46 measured levels of main-group defects in bulk crystals, placed in the middle of such stacks' channels, HSE06 gave a value for 43, and was 0.13 eV off on average (7% of the gap). That missed our marks, but beat predicting no change between like cases. Against 24 measured levels of transition metals placed likewise, HSE06 was 0.18 eV off on average (13% of the gap). That passed our check. Against 9 measured levels in insulators, which are less surely assigned, HSE06 gave a value for 7, and was 0.54 eV off on average (8% of the insulator's calculated gap), mostly too low. That missed our marks, but beat predicting no change between like cases. Against 36 measured valence offsets at insulators, HSE06 was 0.73 eV off on average (36% of their size), mostly too low. That missed our marks, but beat predicting no change between like cases. HSE06's isotropic hyperfine couplings were a median of 22% from 9 measured ones. That missed our marks, but beat predicting no change between like cases. For Al₂O₃ on cation-terminated In₀.₅Ga₀.₅As(001), the HSE06 barrier for holes from In₀.₅Ga₀.₅As into amorphous Al₂O₃, as a mean over its interfaces, is 0.50 eV (19%) under one laboratory's measurement. For Al₂O₃ on cation-terminated In₀.₅Ga₀.₅As(001), the HSE06 barrier for electrons from the valence edge of In₀.₅Ga₀.₅As into amorphous Al₂O₃, as a mean over its interfaces, is 0.08 eV (2%) under the median of 2 laboratories' measurements. On Al₂O₃ on cation-terminated In₀.₅Ga₀.₅As(001): The disorder of so small a cell leaves a built-in field of about 0.5 V/nm in the film, in HSE06, which shifts its levels with depth."], "members": [{"member": "a dangling bond on Ga, backed by two As and one O, at H114, 0.4 Å into the In₀.₅Ga₀.₅As from interface 1, the upper cation-terminated (001) face of In₀.₅Ga₀.₅As under Al₂O₃", "note": "At mid-gap HSE06 has the charge +1 when bare, and 0 with the passivant. The stack was built round an H atom at this site, so a larger passivant may have less room than one that was there as the insulator grew.", "HSE06": -2.01, "HISS": -2.19, "r²SCAN": -2.33}, {"member": "a dangling bond on Ga, backed by two As and one O, at H122, 0.3 Å into the In₀.₅Ga₀.₅As from interface 2, the lower cation-terminated (001) face of In₀.₅Ga₀.₅As under Al₂O₃", "note": "At mid-gap HSE06 has the charge +1 when bare, and 0 with the passivant. The stack was built round an H atom at this site, so a larger passivant may have less room than one that was there as the insulator grew. In HSE06 the passivant isn't only a cap, as it also bonds to other atoms: in charge 0, In5. Such a charge's energies aren't those of one bond.", "HSE06": -1.64, "HISS": -1.82, "r²SCAN": -1.99}], "agreement": {"margin": 0.05, "all methods": {"on_each_member's_sign": {"agree": 2, "disagree": 0}, "on_each_pair's_order": {"agree": 1, "disagree": 0}}, "HISS against HSE06": {"on_each_member's_sign": {"agree": 2, "disagree": 0}, "on_each_pair's_order": {"agree": 1, "disagree": 0}, "mean_difference": -0.18, "mean_absolute_difference_as_percent_of_the_mean_size": 9.9, "mean_absolute_difference_in_changes_between_members_as_percent_of_their_mean_size": 0.0}, "r²SCAN against HSE06": {"on_each_member's_sign": {"agree": 2, "disagree": 0}, "on_each_pair's_order": {"agree": 1, "disagree": 0}, "mean_difference": -0.335, "mean_absolute_difference_as_percent_of_the_mean_size": 18.4, "mean_absolute_difference_in_changes_between_members_as_percent_of_their_mean_size": 8.1}}}]}